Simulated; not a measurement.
{"formula": "La2MgVO6", "space_group": "P2_1/c", "property": "relaxed structure and formation energy", "method": {"name": "r²SCAN+U (U = 1 eV on V)", "program": "dft", "known_error": "On oxides and halides with a U in our tests, it missed measured formation enthalpies by 0.03 eV per atom and volumes by 1% on average. Its competing phases and elements may have used any of our builds. Put on one zero, their energies agreed within 0.13 meV per atom in nine of ten, but about one magnetic run in fifty ended in another state."}, "notes": ["A learned potential took the relaxation's first steps, and DFT finished it. No distortion of lower symmetry was looked for, except any that an order of spins or orbitals brings, so the crystal may be unstable against one.", "The hull is built from a list of measured and predicted phases of these elements, in the same method. Most of those were relaxed by a learned potential and then loosely by DFT, which in a few left the potential's cell as it was.", "The energies of the metals with a U, and of O₂, F₂ and Cl₂, each have a shift that is fitted to measured formation enthalpies.", "A label such as O1 counts that element's sites, in the structure's order.", "The formation energy is relative to double hcp La, hcp Mg, V's fitted energy and O₂'s fitted energy.", "Its gap is called direct or indirect in the zone of the magnetic cell, which is twice as large as the crystal's primitive cell and folds its bands.", "In our tests on six oxides and oxyhalides of Ti or V with one d electron, the gap in r²SCAN with a U was 0.1 to 0.7 eV too narrow in three, but about 0.8 too wide in the three whose measured gaps are only 0.1 to 0.2 eV.", "r²SCAN+U can choose the wrong magnetic order, or give one to a crystal that really has none.", "A U can give moments to a compound with one d electron that really has none, as it does the metal SrVO₃, and VO₂, whose ions really pair."], "caution": "Some of these results are doubtful; see the notes after them.", "values": {"formation_energy_eV_per_atom": -3.361, "energy_above_hull_meV_per_atom": 0, "band_gap_eV": 1.2, "gap_is_direct": true, "least_direct_gap_eV": 1.2, "density_g_per_cm3": 6.21, "volume_Å3_per_atom": 12.0, "magnetic_order": "antiferromagnetic", "kind_of_order_is_decided_in_this_method": true, "net_moment_μB_per_formula_unit": 0.0, "dimensions_of_bonding": 3, "is_polar": false, "nearest_neighbours_Å": {"V–O": 1.87, "Mg–O": 2.05, "La–O": 2.43}, "neighbours": {"La": "10 O at 2.43 to 3.15 Å [2 more O at 3.26 Å]", "Mg": "6 O (2 at 2.05 and 4 at 2.06 Å) [MgO₆ octahedron]", "V": "6 O (2 at 1.87, 2 at 1.97 and 2 at 1.98 Å) [VO₆ octahedron]", "O1": "1 V at 1.97 Å, 1 Mg at 2.06 Å and 3 La (1 at 2.43, 1 at 2.62 and 1 at 2.78 Å)", "O2": "1 V at 1.98 Å, 1 Mg at 2.05 Å and 3 La (1 at 2.43, 1 at 2.62 and 1 at 2.79 Å)", "O3": "1 V at 1.87 Å, 1 Mg at 2.06 Å and 4 La (2 at 2.45 to 2.61 and 2 at 3.06 to 3.15 Å)"}, "shortest_distances_of_other_pairs_Å": {"La–Mg": 3.26, "La–V": 3.26, "Mg–V": 3.85, "La–La": 3.86}, "lowest_mixture_of_other_formulas": [{"formula": "La11V4O26", "space_group": "P-1", "share_of_atoms": 0.586, "formation_energy_eV_per_atom": -3.459, "structure_is_from": "the Materials Project"}, {"formula": "LaVO3", "space_group": "Pnma", "share_of_atoms": 0.214, "formation_energy_eV_per_atom": -3.264}, {"formula": "MgO", "space_group": "Fm-3m", "share_of_atoms": 0.2, "formation_energy_eV_per_atom": -3.047, "structure_is_from": "the Materials Project"}], "energy_above_that_mixture_meV_per_atom": -26}, "structure": {"cell": {"a": 5.573, "b": 5.597, "c": 9.496, "beta": 125.87}, "sites": [["La", "4e", 0.2402, 0.0293, 0.7498], ["Mg", "2a", 0, 0, 0], ["V", "2d", 0.5, 0, 0.5], ["O", "4e", 0.1859, 0.214, 0.4606], ["O", "4e", 0.2448, 0.7242, 0.4586], ["O", "4e", 0.3351, 0.0117, 0.2626]], "relaxed_in": "r²SCAN+U (U = 1 eV on V)", "before_relaxation": {"source": "a calculated one from the Alexandria database", "space_group": "P2_1/c", "cell": {"a": 5.602, "b": 5.684, "c": 9.587, "beta": 125.68}, "sites": [["La", "4e", 0.2378, 0.0387, 0.7496], ["Mg", "2a", 0, 0, 0], ["V", "2d", 0.5, 0, 0.5], ["O", "4e", 0.1751, 0.2067, 0.4573], ["O", "4e", 0.248, 0.7173, 0.4544], ["O", "4e", 0.3416, 0.018, 0.2621]]}}, "notes_on_the_results": {"notes": ["Through its 10 O, La shares faces with 2 La, 2 Mg and 2 V, edges with 4 La, 2 Mg and 2 V, and corners with 8 La. Through its 6 O, Mg shares faces with 4 La, edges with 4 La, and corners with 6 V. Through its 6 O, V shares faces with 4 La, edges with 4 La, and corners with 6 Mg.", "Another structure of this formula, one from the Materials Project in space group R-3, lies 4 meV per atom above the crystal, which counts as a tie, and has nearly the same volume.", "The relaxed crystal is itself among the listed phases, one from Alexandria.", "Occupations of the d shells' natural orbitals, out of 1 for each spin, with U = 1 eV on V: V, majority 0.98, 0.36, 0.30, 0.21 × 2 and minority 0.32, 0.29, 0.18, 0.17, 0.12.", "The electrons with a U may settle in several states, and this is the lowest that a search found in this cell."]}, "run_times": {"relaxation_and_ground_state": ["The learned potential PET-OMat, first guess at the structure, which DFT may not use (20 atoms): 9 s on 4 vCPUs (Intel Xeon).", "r²SCAN+U single point, 5 runs (20 atoms): from 10 s (36 k-points, light settings) to 28 s (36 k-points, spin-polarised) on 4 vCPUs (AMD EPYC), summing to 1.7 min.", "r²SCAN+U single point, 12 runs (spin-polarised): from 9 s (40 atoms, 16 k-points, light settings) to 58 s (40 atoms, 96 k-points) on 16 vCPUs (AMD EPYC), summing to 3.6 min.", "r²SCAN+U search for the lowest filling of the orbitals (20 atoms, 12 k-points, spin-polarised, light settings): 97 s on 4 vCPUs (AMD EPYC).", "r²SCAN+U search for the lowest filling of the orbitals (40 atoms, 8 k-points, spin-polarised, light settings): 25 s on 16 vCPUs (AMD EPYC).", "r²SCAN+U relaxation (20 atoms, 36 k-points, spin-polarised, 7 steps): 21 s on 16 vCPUs (AMD EPYC).", "r²SCAN+U single point with band energies, 2 runs (40 atoms, 96 k-points, spin-polarised): 70 s (bands at 34 k-points) and 1.9 min (bands at 92 k-points) on 16 vCPUs (AMD EPYC).", "Together these used 2.2 vCPU-hours."]}}